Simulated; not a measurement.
{"material": "amorphous SiO₂/largely crystalline HfO₂ with an oxide layer of 75% Pm and 25% Eu", "family": "dipole layers between amorphous silica and largely crystalline hafnia", "design": {"dopant": "Eu", "codopant": "Pm", "share": 75}, "added_cations_1e14_per_cm2": {"Eu": 1.81, "Pm": 5.44}, "method": "Learned potentials made this structure. NEP89 quenched the two films, and PET-MAD relaxed them, and then, with every mass set to 25 u, melted the middle of the stack at 5000 K, held it at 3200 K for 4.5 ps, cooled it to 1400 K in 9 ps and then to 100 K, and relaxed it. r²SCAN in VASP at 420 eV (PAW, Γ point, dipole correction) then relaxed it for up to 12 steps, towards 0.12 eV/Å. Atoms tagged 0 stayed where the potentials put them, and those tagged 2 moved as one body. A threshold shift is the vacuum step of a blank, which is the same stack with a layer of HfO₂, less this stack's. The learned potential is poor for open 4f shells, so it melted Y in place of Eu, and only the DFT relaxation tells the two apart. There Eu is trivalent, with its 4f electrons held in the core, so their levels are left out of the gap. The learned potential is poor for open 4f shells, so it melted La in place of Pm, and only the DFT relaxation tells the two apart. There Pm is trivalent, with its 4f electrons held in the core, so their levels are left out of the gap. Our DFT code has no PAW file of Eu, Gd or Yb with 4f in the core, so VASP calculated these cells. The undoped ones are our DFT code's.", "check_against_measurements": "This method missed its check: for six elements, differences between mean shifts were 0.32 V off, where 0.25 was allowed and predicting no change gives 0.44. That supports a large change's direction, and not its size. The other quantities are unchecked. No measured shift was compared for Eu. No measured shift was compared for Pm.", "limits": "There is no silicon channel, gate metal or fixed charge, and the layer was put at the interface by hand. The potentials have no explicit long-range electrostatics. PET-MAD's energies favour large dipoles more than r²SCAN's do, so it probably exaggerates differences between layers. The slab's free faces can set its gap. The melt's height is fixed by an assumed volume for each oxide, which the added thickness mostly repeats.", "note": "This is one small glass. Its step scatters from glass to glass by 0.6 to 1.2 V, depending on the layer, so only the mean of many is a prediction. A state's shares are of its weight inside VASP's PAW spheres, and another division would give other shares.", "caution": "Some of these results are doubtful; see the notes after them.", "zero_of_the_shifts": "The blank only adds HfO₂ to HfO₂, which should shift nothing, yet its vacuum step lies 0.26 ± 0.05 V from that of the stack with no layer, for an unknown cause. So the zero of these shifts is unsure by about that much, and those from the blank were mostly more negative than the measured ones.", "threshold_shift_of_all_cells_V": {"mean": -0.5, "standard_error": 0.063, "cells": 128, "mean_from_the_stack_with_no_layer": -0.236}, "r2SCAN": {"vacuum_step_hafnia_less_silica_eV": -0.634, "slab_gap_eV": 4.32, "highest_filled_state_shares": {"O": 0.92, "Si": 0.0, "Hf": 0.05, "Pm": 0.01, "Eu": 0.02}, "lowest_empty_state_shares": {"O": 0.21, "Si": 0.03, "Hf": 0.59, "Pm": 0.12, "Eu": 0.06}, "threshold_shift_V": -0.974, "largest_force_left_eV_per_angstrom": 0.116, "dopants": {"Eu": {"effective_coordination_number": 5.53, "oxygen_bond_angstrom": 2.311, "share_of_its_oxygens_on_Si": 0.42, "share_of_its_oxygens_on_Hf": 0.67}, "Pm": {"effective_coordination_number": 5.38, "oxygen_bond_angstrom": 2.394, "share_of_its_oxygens_on_Si": 0.56, "share_of_its_oxygens_on_Hf": 0.52}}, "Si_O_Si_bridges": 41, "oxygens_on_one_Si": 14, "O_O_bonds": 0}, "structure_from_the_learned_potentials": {"cell_angstrom": [10.5, 10.5, 29.0], "elements": "O O O Si O Si O Si O O O Si Si O Si O Si O O Si O O O Si Si O O O Si Si O Si O Si O Si O Si O Si O O Si O Si O O O O Si O O O O O O O O O O Si O Si O Si O O O O O Si O Hf Hf O Hf O O O O O O Hf O Hf Hf O Hf O Hf O O O O O Hf Hf Hf O O Hf O Hf O O O O Hf Hf O O O Hf O O O Hf O O Hf O O O Hf O O O O O O Hf O Hf O O O Hf O O Hf O O Hf O O O O O O O O O Pm O Pm O Pm O Pm O Eu Pm Eu Pm", "tags": "11101001101000111110100100000011100101010110010010110101001111001000111022211212212212111122111211121212112121212212112221222121211121221212122111111111111111111111", "positions_angstrom": [[2.397, 5.818, 9.778], [2.937, 3.376, 13.839], [4.358, 0.626, 9.729], [3.048, 6.274, 8.372], [5.869, 5.836, 9.835], [3.704, 4.766, 5.906], [3.866, 1.414, 7.417], [2.469, 1.781, 13.564], [2.27, 2.483, 9.86], [5.513, 8.206, 5.292], [7.154, 5.142, 12.119], [8.765, 9.824, 6.225], [5.03, 0.634, 8.234], [2.208, 0.648, 5.468], [2.955, 1.087, 10.461], [5.8, 2.383, 13.424], [5.661, 7.26, 8.977], [9.552, 0.081, 11.996], [8.369, 1.377, 9.776], [8.962, 6.721, 6.416], [3.43, 5.915, 13.568], [8.94, 5.704, 7.695], [10.147, 10.12, 5.38], [1.435, 6.055, 11.048], [7.987, 1.631, 8.211], [7.657, 6.452, 5.445], [0.04, 3.918, 8.853], [5.44, 9.821, 7.342], [5.764, 9.775, 5.735], [8.961, 4.293, 8.492], [3.072, 1.324, 12.06], [7.511, 8.388, 13.918], [0.259, 1.267, 8.802], [3.611, 1.467, 5.817], [2.461, 5.691, 5.304], [2.233, 4.8, 13.499], [8.666, 0.412, 7.414], [9.115, 1.387, 11.197], [1.766, 6.825, 7.55], [0.726, 10.192, 9.005], [6.324, 6.992, 7.489], [8.11, 4.387, 9.861], [6.406, 1.991, 12.0], [6.371, 1.542, 8.284], [6.106, 6.777, 5.884], [6.26, 0.395, 11.562], [8.414, 3.063, 7.562], [5.112, 5.533, 5.481], [10.251, 9.152, 9.704], [1.471, 6.856, 5.941], [6.087, 8.529, 9.949], [4.594, 8.864, 12.2], [4.819, 0.511, 5.14], [1.686, 4.696, 11.938], [8.879, 8.308, 6.821], [5.984, 3.174, 10.879], [3.632, 4.993, 7.527], [3.628, 3.132, 5.494], [1.835, 7.451, 11.792], [1.96, 10.352, 10.092], [5.984, 9.246, 11.467], [0.838, 5.238, 14.227], [1.202, 9.896, 5.887], [1.726, 8.403, 5.407], [6.691, 4.663, 10.648], [1.096, 9.805, 7.491], [4.09, 7.516, 8.57], [7.354, 10.024, 5.408], [7.208, 8.516, 12.281], [10.305, 6.197, 11.076], [0.676, 2.605, 9.591], [10.402, 6.494, 5.674], [4.197, 9.462, 23.426], [9.454, 9.458, 23.438], [5.343, 0.71, 23.86], [3.351, 9.621, 19.798], [1.778, 4.23, 20.235], [0.417, 2.458, 22.041], [3.712, 8.148, 15.224], [5.669, 5.961, 22.041], [5.34, 4.212, 23.855], [8.234, 1.82, 15.439], [4.193, 5.959, 23.425], [8.199, 2.458, 21.855], [2.529, 9.721, 15.87], [1.534, 0.71, 22.323], [10.105, 4.073, 16.738], [5.818, 4.242, 18.092], [1.678, 0.631, 20.199], [0.595, 4.353, 18.51], [0.42, 9.459, 22.043], [8.195, 5.961, 21.854], [1.908, 7.685, 20.181], [1.683, 9.217, 13.905], [4.84, 5.98, 18.002], [1.529, 7.708, 22.319], [8.227, 3.559, 16.337], [2.967, 2.42, 19.773], [7.168, 2.592, 17.939], [2.903, 0.714, 23.799], [3.162, 8.031, 13.323], [0.096, 7.704, 23.853], [3.443, 6.062, 19.579], [5.339, 7.71, 23.857], [7.493, 5.29, 17.555], [7.052, 0.705, 20.256], [8.158, 0.71, 23.817], [0.921, 7.759, 18.381], [4.194, 2.459, 23.428], [4.196, 0.876, 19.529], [2.942, 5.956, 21.836], [9.498, 3.92, 19.593], [1.531, 4.208, 22.321], [2.948, 9.47, 21.838], [3.225, 0.874, 14.696], [5.674, 9.462, 22.046], [8.057, 2.429, 19.736], [9.312, 1.063, 18.98], [2.9, 4.211, 23.794], [9.451, 2.455, 23.438], [0.414, 5.956, 22.038], [7.313, 7.805, 20.136], [8.154, 7.71, 23.811], [6.785, 4.21, 22.337], [0.096, 4.206, 23.856], [6.841, 4.187, 20.081], [2.947, 2.457, 21.837], [0.972, 7.96, 16.385], [2.9, 7.712, 23.789], [4.184, 3.953, 19.331], [8.068, 9.582, 19.494], [2.044, 5.898, 18.194], [9.449, 5.956, 23.437], [7.196, 9.408, 17.788], [8.153, 4.209, 23.811], [8.203, 9.467, 21.855], [0.602, 0.529, 18.382], [0.101, 0.707, 23.858], [4.343, 7.964, 19.401], [6.789, 0.711, 22.34], [4.39, 10.132, 16.706], [5.674, 2.46, 22.047], [6.784, 7.711, 22.338], [5.842, 3.683, 16.078], [7.248, 9.826, 14.619], [6.7, 7.203, 14.69], [8.301, 4.693, 14.638], [1.514, 2.451, 18.301], [0.735, 0.309, 16.392], [10.343, 2.505, 11.036], [9.156, 8.097, 13.882], [0.861, 1.79, 13.647], [9.5, 4.395, 12.58], [10.048, 9.146, 18.92], [5.838, 4.949, 14.125], [8.078, 2.22, 12.18], [9.917, 6.438, 15.683], [10.025, 6.306, 18.318], [9.767, 0.353, 14.558], [2.167, 9.529, 18.132], [8.265, 5.9, 19.589], [5.535, 8.072, 17.038], [10.253, 8.483, 11.722], [5.821, 1.068, 15.537]]}, "structure_after_r2SCAN": {"cell_angstrom": [10.5, 10.5, 29.0], "elements": "O O O Si O Si O Si O O O Si Si O Si O Si O O Si O O O Si Si O O O Si Si O Si O Si O Si O Si O Si O O Si O Si O O O O Si O O O O O O O O O O Si O Si O Si O O O O O Si O Hf Hf O Hf O O O O O O Hf O Hf Hf O Hf O Hf O O O O O Hf Hf Hf O O Hf O Hf O O O O Hf Hf O O O Hf O O O Hf O O Hf O O O Hf O O O O O O Hf O Hf O O O Hf O O Hf O O Hf O O O O O O O O O Pm O Pm O Pm O Pm O Eu Pm Eu Pm", "tags": "11101001101000111110100100000011100101010110010010110101001111001000111022211212212212111122111211121212112121212212112221222121211121221212122111111111111111111111", "positions_angstrom": [[2.401, 5.725, 9.722], [2.946, 3.466, 13.831], [4.354, 0.602, 9.712], [3.048, 6.274, 8.372], [5.874, 5.893, 9.821], [3.704, 4.766, 5.906], [3.866, 1.414, 7.417], [2.526, 1.892, 13.48], [2.306, 2.5, 9.777], [5.513, 8.206, 5.292], [7.188, 5.195, 12.062], [8.765, 9.824, 6.225], [5.03, 0.634, 8.234], [2.208, 0.648, 5.468], [2.967, 1.122, 10.425], [5.827, 2.485, 13.32], [5.673, 7.304, 8.961], [9.577, 0.194, 12.041], [8.413, 1.397, 9.762], [8.962, 6.721, 6.416], [3.619, 5.941, 13.426], [8.94, 5.704, 7.695], [10.147, 10.12, 5.38], [1.482, 6.033, 10.995], [7.987, 1.631, 8.211], [7.657, 6.452, 5.445], [0.04, 3.918, 8.853], [5.44, 9.821, 7.342], [5.764, 9.775, 5.735], [8.961, 4.293, 8.492], [3.136, 1.439, 11.99], [7.607, 8.543, 13.798], [0.281, 1.299, 8.754], [3.611, 1.467, 5.817], [2.461, 5.691, 5.304], [2.341, 4.901, 13.414], [8.666, 0.412, 7.414], [9.143, 1.464, 11.192], [1.766, 6.825, 7.55], [0.711, 10.227, 8.993], [6.324, 6.992, 7.489], [8.141, 4.434, 9.866], [6.441, 2.086, 11.904], [6.371, 1.542, 8.284], [6.106, 6.777, 5.884], [6.337, 0.491, 11.46], [8.414, 3.063, 7.562], [5.112, 5.533, 5.481], [10.222, 9.212, 9.699], [1.471, 6.856, 5.941], [6.15, 8.603, 9.853], [4.713, 8.926, 12.07], [4.819, 0.511, 5.14], [1.74, 4.681, 11.882], [8.879, 8.308, 6.821], [5.984, 3.239, 10.778], [3.632, 4.993, 7.527], [3.628, 3.132, 5.494], [2.02, 7.414, 11.655], [1.933, 10.389, 10.112], [6.099, 9.34, 11.36], [0.981, 5.513, 14.07], [1.202, 9.896, 5.887], [1.726, 8.403, 5.407], [6.696, 4.72, 10.605], [1.096, 9.805, 7.491], [4.09, 7.516, 8.57], [7.354, 10.024, 5.408], [7.336, 8.621, 12.165], [10.365, 6.25, 11.076], [0.709, 2.621, 9.559], [10.402, 6.494, 5.674], [4.683, 9.733, 23.02], [9.94, 9.728, 23.032], [5.83, 0.98, 23.454], [3.762, 9.892, 19.374], [2.182, 4.474, 19.832], [0.904, 2.728, 21.635], [3.924, 8.273, 15.006], [6.155, 6.232, 21.635], [5.826, 4.483, 23.449], [8.454, 1.947, 15.138], [4.679, 6.23, 23.019], [8.686, 2.729, 21.449], [2.784, 9.865, 15.606], [2.021, 0.98, 21.917], [10.437, 4.239, 16.389], [6.198, 4.478, 17.765], [2.119, 0.896, 19.815], [1.002, 4.568, 18.112], [0.906, 9.73, 21.637], [8.681, 6.232, 21.448], [2.366, 7.94, 19.788], [1.85, 9.3, 13.598], [5.294, 6.241, 17.629], [2.016, 7.979, 21.913], [8.58, 3.696, 16.019], [3.361, 2.685, 19.372], [7.54, 2.829, 17.61], [3.39, 0.985, 23.392], [3.316, 8.056, 13.151], [0.583, 7.975, 23.447], [3.852, 6.344, 19.174], [5.825, 7.981, 23.45], [7.894, 5.468, 17.101], [7.484, 0.965, 19.866], [8.644, 0.981, 23.41], [1.284, 7.981, 18.018], [4.68, 2.73, 23.022], [4.582, 1.156, 19.072], [3.429, 6.227, 21.43], [9.928, 4.139, 19.199], [2.017, 4.478, 21.914], [3.434, 9.741, 21.432], [3.38, 1.007, 14.549], [6.161, 9.733, 21.64], [8.486, 2.683, 19.364], [9.671, 1.296, 18.548], [3.386, 4.482, 23.388], [9.938, 2.726, 23.032], [0.901, 6.227, 21.632], [7.692, 8.095, 19.813], [8.64, 7.981, 23.405], [7.271, 4.481, 21.931], [0.583, 4.477, 23.449], [7.264, 4.425, 19.706], [3.433, 2.728, 21.431], [1.193, 8.159, 16.055], [3.387, 7.982, 23.382], [4.573, 4.234, 18.967], [8.478, 9.838, 19.12], [2.444, 6.148, 17.82], [9.935, 6.226, 23.031], [7.643, 9.488, 17.428], [8.64, 4.48, 23.405], [8.69, 9.738, 21.449], [0.97, 0.762, 18.06], [0.587, 0.978, 23.452], [4.742, 8.256, 18.915], [7.275, 0.982, 21.934], [4.686, 10.294, 16.43], [6.16, 2.731, 21.641], [7.27, 7.982, 21.932], [6.054, 3.794, 15.833], [7.218, 9.948, 14.495], [6.808, 7.317, 14.53], [8.516, 4.873, 14.379], [1.897, 2.676, 17.914], [0.977, 0.452, 16.11], [10.388, 2.555, 11.009], [9.26, 8.316, 13.885], [0.924, 1.818, 13.553], [9.532, 4.491, 12.396], [10.446, 9.365, 18.643], [6.016, 5.143, 14.038], [8.102, 2.376, 12.084], [10.096, 6.586, 15.498], [10.426, 6.502, 17.891], [9.908, 0.404, 14.468], [2.494, 9.744, 17.771], [8.637, 6.189, 19.168], [5.847, 8.358, 16.665], [10.526, 8.626, 11.774], [6.042, 1.303, 15.316]]}, "notes_on_the_results": {"known_limit": "Where our DFT code holds a lanthanide's 4f shell in the core, it uses pslibrary's PAW files with an added f projector. That projector was set by agreement with VASP, so a repeat in VASP isn't wholly independent. "}, "run_times": ["melt and quench of 2 cells with the learned potential PET-MAD, 64 runs (164 atoms): 1,916 to 7,999 s each on 4 vCPUs (AMD EPYC, Intel Xeon).", "r²SCAN relaxation in VASP, 128 runs (164 atoms): 861 to 7,116 s each on 16 vCPUs (AMD EPYC, Intel Xeon).", "HSE06 single point in VASP, 4 runs (164 atoms): 1,146 to 2,007 s each on 16 vCPUs (AMD EPYC)."]}